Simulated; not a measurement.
{"formula": "Sr3Sn2O7", "space_group": "I4/mmm", "property": "phonon spectrum", "method": {"name": "harmonic phonons by finite displacements in r²SCAN", "program": "Our DFT code for the forces and phonopy 4.13 for the interpolation, with our own scripts for the force constants and sums", "known_error": "In our tests of r²SCAN, 11 of 136 crystals with a measured structure had an imaginary mode, and in 7 crystals whose lowest mode was at 20i to 73i cm⁻¹, VASP's lay within 9 cm⁻¹ of it."}, "notes": ["The force constants are from frozen waves at 4 distinct wavevectors, on a superlattice that is at least 8 Å across.", "The LO–TO splitting is from Born charges and ε∞ found by perturbation theory in our DFT code with r²SCAN.", "The optical frequencies at Γ are without the shift of the longitudinal modes.", "The zone's boundary is listed only where a wave doubles the cell.", "The dispersion's lines are in the reciprocal axes of the conventional cell, and run from Γ up to the wave that doubles the primitive cell. A point with * is interpolated, which is least sure for the lowest branches, and can make a real mode imaginary. At ζ = 0 the longitudinal modes have their shift for that direction. On a superlattice under 10 Å across, a low mode with * can be off by half or more, as one was in our test of HfVGe.", "A negative frequency is an imaginary one.", "Wavevectors q are in the reciprocal axes of the conventional cell.", "The values leave out spin–orbit coupling.", "The remaining notes are on the crystal's structure and ground state.", "The gap in r²SCAN is typically 20 to 30% too narrow, by our tests."], "caution": "Some of these results are doubtful; see the notes after them.", "structure": {"cell": {"a": 4.063, "c": 20.671}, "sites": [["Sr", "2a", 0, 0, 0], ["Sr", "4e", 0, 0, 0.1857], ["Sn", "4e", 0, 0, 0.4011], ["O", "2b", 0, 0, 0.5], ["O", "4e", 0, 0, 0.3021], ["O", "8g", 0, 0.5, 0.097]], "relaxed_in": "r²SCAN", "starting_structure": "a calculated one from the Alexandria database"}, "values": {"has_imaginary_modes": true, "most_imaginary_frequency_cm-1": -128, "most_imaginary_at": "q = (1/2, 1/2, 0)", "highest_frequency_cm-1": 814, "optical_frequencies_at_gamma_cm-1": [72, 72, 78, 78, 99, 99, 117, 117, 141, 175, 181, 191, 191, 199, 219, 219, 223, 223, 224, 238, 249, 249, 251, 251, 297, 410, 591, 613, 702, 702, 703, 703, 730], "highest_longitudinal_frequency_at_gamma_cm-1": 778, "frequencies_at_zone_boundary_cm-1": {"q = (1/2, 1/2, 0)": [-128, -124, -114, -104, 40, 74, 78, 83, 101, 105, 120, 133, 144, 150, 184, 195, 206, 233, 249, 291, 293, 325, 326, 342, 343, 361, 361, 372, 388, 527, 550, 582, 583, 625, 801, 814], "q = (1/2, 0, 1/2)": [-97, 76, 90, 92, 93, 97, 113, 115, 121, 127, 134, 143, 175, 177, 203, 229, 230, 232, 235, 238, 238, 248, 252, 275, 313, 324, 374, 381, 413, 543, 560, 622, 703, 704, 762, 785], "q = (0, 0, 1)": [46, 46, 57, 57, 78, 78, 96, 103, 103, 112, 113, 113, 160, 194, 195, 195, 206, 206, 223, 227, 234, 234, 239, 246, 246, 252, 252, 401, 408, 610, 669, 702, 702, 703, 703, 758]}, "dispersion_cm-1": {"(ζ, 0, 0)": {"ζ = 0": [0, 0, 0, 72, 74, 77, 77, 99, 117, 117, 141, 157, 175, 181, 191, 192, 199, 219, 221, 223, 223, 224, 238, 249, 249, 251, 297, 397, 410, 591, 613, 702, 703, 703, 730, 778], "ζ = 1/2*": [-97, 76, 91, 91, 96, 96, 102, 115, 124, 131, 142, 143, 161, 185, 201, 229, 230, 232, 236, 238, 241, 248, 252, 271, 319, 320, 374, 380, 413, 542, 560, 623, 703, 704, 762, 785], "ζ = 1": [46, 46, 57, 57, 78, 78, 96, 103, 103, 112, 113, 113, 160, 194, 195, 195, 206, 206, 223, 227, 234, 234, 239, 246, 246, 252, 252, 401, 408, 610, 669, 702, 702, 703, 703, 758]}, "(ζ, ζ, 0)": {"ζ = 0": [0, 0, 0, 72, 74, 77, 77, 99, 117, 117, 141, 157, 175, 181, 191, 192, 199, 219, 221, 223, 223, 224, 238, 249, 249, 251, 297, 397, 410, 591, 613, 702, 703, 703, 730, 778], "ζ = 1/4*": [62, 77, 85, 87, 88, 92, 99, 101, 117, 121, 132, 136, 139, 154, 165, 169, 200, 210, 236, 237, 248, 270, 281, 305, 305, 325, 348, 387, 406, 553, 573, 635, 653, 654, 796, 805], "ζ = 1/2": [-128, -124, -114, -104, 40, 74, 78, 83, 101, 105, 120, 133, 144, 150, 184, 195, 206, 233, 249, 291, 293, 325, 326, 342, 343, 361, 361, 372, 388, 527, 550, 582, 583, 625, 801, 814]}, "(0, 0, ζ)": {"ζ = 0": [0, 0, 0, 72, 72, 77, 77, 99, 99, 117, 117, 158, 181, 191, 191, 196, 199, 219, 219, 223, 223, 224, 238, 249, 249, 251, 251, 399, 410, 613, 666, 702, 702, 703, 703, 759], "ζ = 1/2*": [27, 27, 53, 67, 67, 78, 78, 101, 101, 115, 115, 145, 168, 191, 192, 192, 212, 212, 219, 224, 230, 230, 239, 248, 248, 252, 252, 400, 409, 611, 668, 702, 702, 703, 703, 759], "ζ = 1": [46, 46, 57, 57, 78, 78, 96, 103, 103, 112, 113, 113, 160, 194, 195, 195, 206, 206, 223, 227, 234, 234, 239, 246, 246, 252, 252, 401, 408, 610, 669, 702, 702, 703, 703, 758]}}, "density_of_states": {"bin_width_cm-1": 50, "percent_of_modes": [1, 15, 16, 11, 12, 9, 7, 5, 2, 0, 1, 4, 4, 3, 1, 4, 2], "percent_imaginary": 2.8}, "mean_frequency_cm-1": null, "zero_point_energy_meV_per_atom": null, "vibrational_entropy_J_per_K_mol_atoms": null, "isochoric_heat_capacity_J_per_K_mol_atoms": null}, "ground_state": {"method": "r²SCAN", "program": "our DFT code", "energy_above_hull_meV_per_atom": 14, "magnetic_order": "none"}, "notes_on_the_results": {"notes": ["There are imaginary modes at 2 of the 4 wavevectors that were calculated. The lowest calculated mode is 128i cm⁻¹ at q = (1/2, 1/2, 0). It has 96% of its kinetic energy on O. O moves furthest. So the crystal would distort at 0 K, unless zero-point motion prevents it. Heat can make such a structure stable, which harmonic phonons can't show.", "The sums over the modes don't count as values, since they need every mode to be real. With every imaginary mode, which is 2.8% of all, taken as a real one of the same size, the sums over the zone give a mean frequency of 286 cm⁻¹, a zero-point energy of 53.2 meV per atom, and at 298 K an entropy of 26.2 and a heat capacity of 20.6 J/(K·mol of atoms). The lowest gap in the spectrum runs from 413 to 527 cm⁻¹.", "The remaining notes are on the crystal's structure and ground state.", "Another structure of this formula, one from the Materials Project in space group Cmcm, lies 13 meV per atom below the crystal."]}, "run_times": {"this_property": ["Our DFT code, r²SCAN single point (12 atoms, 200 k-points): 11 s on 4 vCPUs (AMD EPYC).", "Our DFT code, r²SCAN single point, 37 runs: from 10 s (12 atoms, 200 k-points) to 43 s (24 atoms, 100 k-points) on 16 vCPUs (AMD EPYC), summing to 13 min.", "Our DFT code, r²SCAN DFPT permittivity and Born charges with their ground state (12 atoms, 64 k-points, further k-points of its own for the field's response): 10 s on 16 vCPUs (AMD EPYC).", "phonopy, phonon spectrum and thermal properties from given force constants (12 atoms): 4 s on 4 vCPUs (AMD EPYC).", "phonopy, phonon density of states from given force constants (12 atoms): 3 s on 4 vCPUs (AMD EPYC).", "phonopy, phonon dispersion from given force constants (12 atoms): 2 s on 4 vCPUs (AMD EPYC).", "Together these used 3.4 vCPU-hours."]}}